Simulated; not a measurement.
{"formula": "Cs3La3US8", "space_group": "R-3m", "property": "band gap", "method": {"name": "HSE06, without phonons or spin–orbit coupling", "program": "dft", "known_error": "We have no test on such magnets, and in our tests on four magnetic dioxides of actinides HSE06 missed the measured gap by 0.3 eV on average."}, "notes": ["Spin–orbit coupling, which is left out, splits a partly filled f shell, and may change this gap markedly.", "The remaining notes are on the crystal's structure and ground state.", "A partly filled 5f shell has several states in r²SCAN, and a calculation can end in one that is up to 0.1 eV per atom above the lowest, with another gap and another ranking of the magnetic orders.", "The ground state's moments on uranium are the spins alone, without the orbital moments that spin–orbit coupling brings. The real moments on uranium, and their order, may be quite different, or they may vanish.", "r²SCAN puts the filled 5f levels of uranium too high and the empty ones too low, so the real gap may be much wider than r²SCAN's.", "r²SCAN+rVV10 can choose the wrong magnetic order, or give one to a crystal that really has none."], "caution": "The crystal's structure or ground state is in some doubt; see the notes after the results.", "values": {"band_gap_eV": 2.53, "gap_type": "direct", "valence_top_at": "Γ", "conduction_bottom_at": "Γ", "least_direct_gap_eV": 2.53, "band_gap_with_spin_orbit_eV": null}, "structure": {"cell": {"a": 8.489, "c": 24.341}, "sites": [["Cs", "9d", 0.5, 0, 0.5], ["La", "9e", 0.5, 0, 0], ["U", "3a", 0, 0, 0], ["S", "6c", 0, 0, 0.2707], ["S", "18h", 0.1578, 0.8422, 0.0598]], "relaxed_in": "r²SCAN+rVV10", "starting_structure": "a calculated one from the Alexandria database"}, "ground_state": {"method": "r²SCAN+rVV10", "program": "dft", "energy_above_hull_meV_per_atom": 24, "band_gap_eV": 0.59, "band_gap_with_spin_orbit_eV": 0.52, "magnetic_order": "ferromagnetic", "kind_of_order_is_decided_in_this_method": false}, "notes_on_the_results": {"notes": ["Both edges belong to the majority spin.", "HSE06 with spin–orbit coupling isn't set up here for magnets. The change that the coupling makes in r²SCAN+rVV10 would leave a gap of 2.46 eV, but what it does to this partly filled shell there needn't hold in HSE06.", "The remaining notes are on the crystal's structure and ground state.", "The magnetic order is undecided, since an order that lay near or below parallel spins in rougher runs has no final run on this structure.", "A distortion to a lower symmetry shifts atoms by up to 0.01 Å, which is averaged out in the structure that is given."]}, "run_times": {"this_property": ["HSE06 single point with band energies, with its SCF unconverged, 2 runs (15 atoms, 16 k-points, bands at 3 k-points, spin-polarised): 84 s to 5.3 min each on 16 vCPUs (Intel Xeon).", "PBEsol+U single point, 2 runs (15 atoms, 6 k-points, spin-polarised): 18 s to 2.8 min each on 4 vCPUs (Intel Xeon).", "PBEsol+U search for the lowest filling of the orbitals (15 atoms, 6 k-points, spin-polarised, light settings): 3.5 min on 4 vCPUs (Intel Xeon).", "HSE06 single point with band energies (15 atoms, 16 k-points, bands at 3 k-points, spin-polarised): 9.2 min on 32 vCPUs (Intel Xeon).", "Together these used 7.1 vCPU-hours."]}}